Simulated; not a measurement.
{"formula": "C15H15N3O5", "space_group": "P-1", "property": "relaxed structure and formation energy", "method": {"name": "r²SCAN+rVV10", "program": "dft", "known_error": "On molecular and organic crystals with hydrogen in our tests, none with a Hubbard U, it put 14 formation energies 0.1 eV per atom below their measured enthalpies, and made volumes 5% too small, on average. Its competing phases and elements may have used any of our builds. Put on one zero, their energies agreed within 0.13 meV per atom in nine of ten, but about one magnetic run in fifty ended in another state."}, "notes": ["The hull is built from a list of measured and predicted phases of these elements, in the same method. Most of those were relaxed by a learned potential and then loosely by DFT, which in a few left the potential's cell as it was.", "The formation energy leaves out zero-point energy, which matters with so much hydrogen, and in our tests those of compounds rich in N–H bonds lay 0.06 to 0.19 eV per atom below their measured enthalpies.", "The cohesive energy is relative to free atoms, and not to free molecules.", "An organic compound can lie far above the hull and still keep, since its bonds change only over high barriers.", "The groups are judged by their atoms' distances, and leave out bonds to metals.", "A label such as C1 counts that element's sites, in the structure's order.", "The formation energy is relative to graphite, H₂ molecules, O₂ molecules and N₂ molecules.", "Our list of phases has no other structure of this formula, so none was compared.", "In a crystal of molecules, the gap in r²SCAN+rVV10 was typically 35 to 45% narrower than by G₀W₀ in our tests."], "structure": {"cell": {"a": 4.778, "b": 10.867, "c": 14.112, "alpha": 69.29, "beta": 88.58, "gamma": 85.93}, "sites": [["C", "2i", 0.0187, 0.2727, 0.1898], ["C", "2i", 0.0316, 0.8308, 0.4501], ["C", "2i", 0.0508, 0.3804, 0.4432], ["C", "2i", 0.0631, 0.8563, 0.7783], ["C", "2i", 0.0761, 0.0467, 0.3145], ["C", "2i", 0.101, 0.8019, 0.1452], ["C", "2i", 0.1103, 0.6316, 0.8932], ["C", "2i", 0.1343, 0.2342, 0.9065], ["C", "2i", 0.1549, 0.6192, 0.6242], ["C", "2i", 0.1891, 0.6946, 0.2439], ["C", "2i", 0.2424, 0.8393, 0.5141], ["C", "2i", 0.2704, 0.8839, 0.8342], ["C", "2i", 0.3021, 0.732, 0.6014], ["C", "2i", 0.3117, 0.669, 0.9449], ["C", "2i", 0.4153, 0.7341, 0.2969], ["H", "2i", 0.0116, 0.6681, 0.296], ["H", "2i", 0.036, 0.8943, 0.1563], ["H", "2i", 0.0607, 0.5295, 0.9158], ["H", "2i", 0.1794, 0.2963, 0.2322], ["H", "2i", 0.1767, 0.4643, 0.4302], ["H", "2i", 0.2248, 0.0873, 0.6723], ["H", "2i", 0.1965, 0.534, 0.6924], ["H", "2i", 0.2662, 0.6041, 0.2318], ["H", "2i", 0.2764, 0.8264, 0.0922], ["H", "2i", 0.3469, 0.9811, 0.8149], ["H", "2i", 0.3544, 0.9274, 0.4952], ["H", "2i", 0.3721, 0.1685, 0.0249], ["H", "2i", 0.3547, 0.3172, 0.5851], ["H", "2i", 0.4172, 0.6002, 1.0122], ["H", "2i", 0.464, 0.7392, 0.6512], ["O", "2i", 0.2154, 0.1383, 0.9906], ["O", "2i", 0.238, 0.3413, 0.8745], ["O", "2i", 0.2905, 0.0739, 0.3467], ["O", "2i", 0.4935, 0.6443, 0.3842], ["O", "2i", 0.4824, 0.1586, 0.7371], ["N", "2i", 0.0519, 0.0684, 0.6396], ["N", "2i", 0.1113, 0.2778, 0.5281], ["N", "2i", 0.3885, 0.7926, 0.916]], "relaxed_in": "r²SCAN+rVV10", "before_relaxation": {"source": "a measured one from the Crystallography Open Database", "space_group": "P-1", "cell": {"a": 4.829, "b": 11.122, "c": 14.379, "alpha": 67.86, "beta": 89.55, "gamma": 87.88}, "sites": [["C", "2i", 0.0103, 0.2751, 0.1931], ["C", "2i", 0.0302, 0.8336, 0.4483], ["C", "2i", 0.0489, 0.3771, 0.4481], ["C", "2i", 0.0665, 0.8524, 0.7766], ["C", "2i", 0.0716, 0.0505, 0.3148], ["C", "2i", 0.0971, 0.8047, 0.1431], ["C", "2i", 0.1167, 0.6309, 0.8893], ["C", "2i", 0.1339, 0.2341, 0.9081], ["C", "2i", 0.1574, 0.6216, 0.6181], ["C", "2i", 0.1858, 0.6985, 0.2403], ["C", "2i", 0.2402, 0.8413, 0.5116], ["C", "2i", 0.2677, 0.8806, 0.8333], ["C", "2i", 0.3025, 0.7338, 0.5965], ["C", "2i", 0.3126, 0.6683, 0.9417], ["C", "2i", 0.4071, 0.7395, 0.2939], ["H", "2i", 0.0228, 0.6719, 0.2845], ["H", "2i", 0.0356, 0.8825, 0.1566], ["H", "2i", 0.0705, 0.5424, 0.9096], ["H", "2i", 0.1503, 0.2979, 0.2288], ["H", "2i", 0.1512, 0.4532, 0.4338], ["H", "2i", 0.197, 0.083, 0.6661], ["H", "2i", 0.1984, 0.5464, 0.6764], ["H", "2i", 0.2561, 0.6222, 0.2264], ["H", "2i", 0.2581, 0.8283, 0.0976], ["H", "2i", 0.3232, 0.9678, 0.8132], ["H", "2i", 0.3379, 0.919, 0.4965], ["H", "2i", 0.348, 0.171, 0.0254], ["H", "2i", 0.381, 0.316, 0.5968], ["H", "2i", 0.3982, 0.6041, 0.9992], ["H", "2i", 0.4457, 0.7366, 0.6405], ["O", "2i", 0.2148, 0.1401, 0.9917], ["O", "2i", 0.2339, 0.3402, 0.8759], ["O", "2i", 0.2855, 0.077, 0.3465], ["O", "2i", 0.4892, 0.6486, 0.3787], ["O", "2i", 0.4986, 0.153, 0.7381], ["N", "2i", 0.0569, 0.0642, 0.6393], ["N", "2i", 0.1119, 0.2745, 0.531], ["N", "2i", 0.3856, 0.7913, 0.9143]]}}, "values": {"formation_energy_eV_per_atom": -0.324, "energy_above_hull_meV_per_atom": 183, "cohesive_energy_eV_per_atom": 5.04, "band_gap_eV": 3.18, "gap_is_direct": true, "least_direct_gap_eV": 3.18, "density_g_per_cm3": 1.54, "volume_Å3_per_atom": 8.99, "magnetic_order": "none", "covalent_groups_of_non_metals_per_formula_unit": {"C11H9N3O": 1, "C4H6O4": 1}, "dimensions_of_bonding": 0, "is_polar": false, "nearest_neighbours_Å": {"H–N": 1.02, "H–O": 1.03, "C–H": 1.08, "C–O": 1.23, "C–N": 1.33, "C–C": 1.38}, "neighbours": {"C1, C7, C9, C11 and C13": "1 H at 1.08 Å and 2 C at 1.38 to 1.40 Å (C–C–C 117 to 120°)", "C2": "2 N at 1.34 and 1.39 Å and 1 C at 1.40 Å", "C3, C12 and C14": "1 H at 1.08 to 1.09 Å, 1 N at 1.33 to 1.34 Å and 1 C at 1.38 to 1.39 Å (N–C–C 122 to 123°)", "C4": "3 C (2 at 1.39 and 1 at 1.50 Å)", "C5": "1 O at 1.23 Å, 1 N at 1.37 Å and 1 C at 1.50 Å", "C6 and C10": "2 H at 1.09 Å (105 to 106° apart) and 2 C at 1.50 to 1.51 Å (C–C–C 113°)", "C8 and C15": "2 O at 1.23 to 1.32 Å (123 to 124° apart) and 1 C at 1.50 Å", "H1, H2, H3, H4, H5, H7, H8, H9, H10, H11, H14 and H15": "1 C at 1.08 to 1.09 Å", "H6": "1 N at 1.02 Å, facing 1 O at 1.91 Å (N–H···O 165°)", "H12 and H13": "1 O at 1.03 to 1.04 Å, facing 1 N at 1.60 Å (O–H···N 172 to 176°)", "O1 and O4": "1 H at 1.03 to 1.04 Å and 1 C at 1.31 to 1.32 Å", "O2, O3 and O5": "1 C at 1.23 Å", "N1": "1 H at 1.02 Å and 2 C at 1.37 and 1.39 Å (C–N–C 126°)", "N2 and N3": "2 C at 1.33 to 1.34 Å (119° apart)"}, "lowest_mixture_of_other_formulas": [{"formula": "(NH4)2CO3·H2O", "space_group": "Pnma", "share_of_atoms": 0.447, "formation_energy_eV_per_atom": -0.855, "structure_is_from": "OQMD"}, {"formula": "C", "share_of_atoms": 0.368}, {"formula": "NH3·H2O", "space_group": "Pbca", "share_of_atoms": 0.184, "formation_energy_eV_per_atom": -0.675}], "energy_above_that_mixture_meV_per_atom": 183}, "measured": ["Measured at 120 K: a = 4.829 Å, b = 11.122 Å, c = 14.379 Å, α = 67.86°, β = 89.55° and γ = 87.88° (Crystal Growth & Design, 2012; COD 4506074). The relaxed volume is 4.4% smaller. In the measured cell, the relaxed fractional coordinates put every atom but H within 0.10 Å of its measured place, and every H within 0.22 Å. A measured place of H is often rough, above all where it was found with X-rays, which hardly see H and put it too near the atom that it is bonded to."], "notes_on_the_results": {"notes": ["DFT reaches this structure both by itself and after a learned potential has taken the relaxation's first steps. No distortion of lower symmetry was looked for, except any that an order of spins or orbitals brings, so the crystal may be unstable against one.", "The strongest bonds, judged by their lengths, form separate C₁₁H₉ON₃ and C₄H₆O₄ groups, and the shortest contact between those is H–N at 1.60 Å. Between atoms other than H it is O–N at 2.63 Å.", "No moments survive from a start with parallel spins.", "The band gap is direct, at the zone-boundary point k = (0, 0.5, 0). The valence bands are as high at a point near k = (0.08, 0.2, −0.41), to within 0.01 eV. Here k is in the reciprocal axes of the conventional cell."]}, "run_times": {"relaxation_and_ground_state": ["The learned potential PET-MAD, first guess at the structure, which DFT may not use (76 atoms): 40 s on 4 vCPUs (AMD EPYC).", "r²SCAN+rVV10 single point, 2 runs (76 atoms, 16 k-points, spin-polarised): 9 to 27 s each on 16 vCPUs.", "r²SCAN+rVV10 relaxation, 4 runs (76 atoms): from 16 s (12 k-points, 13 steps) to 65 s (16 k-points, 15 steps) on 16 vCPUs, summing to 2.6 min.", "r²SCAN+rVV10 single point with band energies, 2 runs (76 atoms, 16 k-points): 37 s (bands at 84 k-points) and 41 s (bands at 52 k-points) on 16 vCPUs (Intel Xeon).", "Together these used 75 vCPU-minutes."]}}